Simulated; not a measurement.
{"reaction": "BiH2(vinyl) → BiH3 + C2H2", "what": "β-Hydride elimination from vinyl in dihydrido(vinyl)bismuth, in the gas", "ligands": {"vinyl": "vinyl"}, "about": "Each species is calculated as one uncharged molecule in vacuum, in its lowest form found, whatever its form in a real solid, liquid or vapour. Molecules are chosen to fill series, and some have never been made.", "series": ["β-Hydride elimination from vinyl in MH2(vinyl), in the gas", "β-Hydride elimination from X in BiH2X, in the gas"], "method": {"program": "The DFT code, in Gaussian basis sets, with all electrons and scalar relativity (X2C).", "structures": "Shapes, conformers and spins were searched with the learned potential OrbMol-v2. The lowest few of each spin were then relaxed in PBE0-D3(BJ), which also gave the harmonic vibrations. That used x2c-TZVPPall on C and H, and the energies' basis on other atoms.", "energies": "Single points on those structures, each with a search for lower electronic states, in x2c-TZVPPall (quadruple zeta from K on) with added diffuse functions, and with no counterpoise correction. Open shells are unrestricted, and so is a singlet where that lowers it. Each species has the spin that is lowest in ωB97M-V, which is the main method. ωB97M(2) is a double hybrid.", "CCSD(T)": "On restricted Hartree–Fock orbitals, in x2c-TZVPPall, plus MP2's change on going to x2c-QZVPPall with added diffuse functions. Hf to Hg instead have cc-pwCVTZ-PP and cc-pwCVQZ-PP, with core potentials. The valence is correlated, with any shells just under it, and the rest is frozen. It isn't extrapolated to a complete basis.", "thermal_terms": "An ideal gas at 1 bar, of rigid rotors with PBE0-D3(BJ)'s unscaled harmonic vibrations. The entropy of modes under about 100 cm⁻¹ is damped by Grimme's formula. Only one conformer counts, so entropies and free energies of floppy molecules are rough. All the methods share these terms, and the spin–orbit shift.", "charges_and_bond_orders": "Intrinsic charges and spin populations come from the DFT code's own form of intrinsic atomic orbitals, and bond orders are Wiberg–Mayer indices in similar orbitals.", "spin_orbit_coupling": "Its shift is that of self-consistent two-component PBE0, in a triple-zeta basis with spin–orbit core potentials on heavy atoms. A light degenerate radical has its first-order lowering instead, and a free F, Cl or Br atom has its hydride's shift plus that lowering (an atom's from the DFT code's built-in PBE atom)."}, "check_against_measurements": "This kind of step is unchecked, as the check had no such case. On 16 measured enthalpies of reductive elimination (of H2, CH4, SiH4 or a halogen, mostly from groups 13 and 14), ωB97M-V is off by a mean of 11 kJ/mol (3.7%), and passes the marks that were set beforehand.", "check_of_the_search": "Of 139 random reactions that were searched again, with 2.5 times the effort and other random starts, 0 of 263 species and 2 of 32 saddles came out over 4 kJ/mol lower. The largest fall in a barrier was 41 kJ/mol (13%). The reaction enthalpies moved by a mean of 0.1 kJ/mol (0.04%). That leaves out 1 whose repeat hadn't ended.", "products_less_reactants": {"enthalpy_at_298_K_kJ_per_mol": {"ωB97M-V": 143.5, "PBE0-D3(BJ)": 163.2, "r²SCAN-D4": 154.6, "ωB97M(2)": 142.2, "CCSD(T)": 140.6}, "agreement": "The 5 values agree on its sign. They span 23 kJ/mol, or 16% of ωB97M-V's.", "its_parts_kJ_per_mol": {"ωB97M-V electronic energy": 162.7, "spin–orbit shift": -0.1, "PBE0-D3(BJ) zero-point energy": -23.4, "heating to 298 K": 4.3}, "PBE0-D3(BJ)_entropy_at_298_K_J_per_mol_K": 126, "ωB97M-V_Gibbs_energy_at_1_bar_kJ_per_mol": {"298 K": 106, "500 K": 80, "700 K": 53}, "D3(BJ)_dispersion's_part_of_PBE0's_value_kJ_per_mol": 7.2}, "barrier": {"path": "One step, in the reactant's spin, in which a hydrogen moves from the ligand's β carbon to the centre, through a four-membered ring. No other mechanism was searched, and one may be faster.", "search": "It's the lowest found in 80 tries with the learned potential OrbMol-v2, refined in ωB97M-V. It was followed downhill to both sides in ωB97M-V too.", "check_against_measurements": "This reaction counts as unchecked, as the check had too few cases like it. A check on 9 measured activation energies (of β-hydride elimination from alkyls of B, Al and Ga, and of the decay of SiH4, Si2H6 and GeH4) missed its marks, as only 5 gave a saddle in PBE0. With ωB97M-V added for such saddles, 9 of the same cases give one, and ωB97M-V is off by a mean of 10 kJ/mol (6.3%), and most on Si2H6, whose saddle lies under its products. Its changes between like molecules are 83% off, and too few are clear for a verdict.", "notes": ["PBE0-D3(BJ) gave no saddle here that could be followed down to both sides, so for this barrier the structures and vibrations of the saddle and the reactants are ωB97M-V's."], "from_the_separate_reactants_to_the_saddle_without_tunnelling": {"enthalpy_at_298_K_kJ_per_mol": {"ωB97M-V": 288.7, "PBE0-D3(BJ)": 274.3, "r²SCAN-D4": 260.1, "ωB97M(2)": 288.1, "CCSD(T)": 275.2}, "agreement": "The 5 values agree on its sign. They span 29 kJ/mol, or 10% of ωB97M-V's.", "its_parts_kJ_per_mol": {"ωB97M-V electronic energy": 314.6, "spin–orbit shift": -3.7, "ωB97M-V zero-point energy": -22.7, "heating to 298 K": 0.4}, "ωB97M-V_entropy_at_298_K_J_per_mol_K": 7, "ωB97M-V_Gibbs_energy_at_1_bar_kJ_per_mol": {"298 K": 287, "500 K": 284, "700 K": 281}, "D3(BJ)_dispersion's_part_of_PBE0's_value_kJ_per_mol": -0.2}, "saddle_in_ωB97M-V_with_PBE0's_charges_and_orders": {"imaginary_wavenumber_cm⁻¹": 1164, "breaking": [{"bond": "C–H", "length_Å": 1.382, "order": 0.47}, {"bond": "Bi–C", "length_Å": 2.898, "order": 0.52}], "forming": [{"bond": "Bi–H", "length_Å": 2.009, "order": 0.51}], "moving_hydrogen's_intrinsic_charge_e": 0.05, "centre's_intrinsic_charge_e": 0.33, "atoms_Å": "Bi 0.000 0.000 0.000; H -1.808 -0.145 -0.238; H -0.163 -0.916 1.505; C 2.691 -1.023 0.429; C 2.685 0.024 1.091; H 1.515 -1.297 -0.244; H 3.291 -1.871 0.146; H 2.935 0.849 1.716"}}, "rates": {"method": "Transition-state theory for this one path, with no tunnelling or recrossing. It's capped where the step or its reverse would outrun the collisions of hard spheres 5 Å across. It's the forward rate alone, in the high-pressure limit, so a small molecule at a reactor's pressure can be far slower, and a surface far faster. The rates aren't checked against measurements, and an error of 10 kJ/mol changes one 8-fold at 300 °C. The methods share their entropies, whose error can be tenfold too, and isn't in the spread.", "200 °C": {"log10_of_the_rate_per_s": {"ωB97M-V": -18.4, "PBE0-D3(BJ)": -16.8, "r²SCAN-D4": -15.3, "ωB97M(2)": -18.4, "CCSD(T)": -16.9}, "spread_across_methods_in_powers_of_ten": 3.2, "in_ωB97M-V": {"set_by": "the saddle", "ΔH_kJ_per_mol": 290, "log10_of_the_prefactor_of_exp(−ΔH/RT)_per_s": 13.6}}, "300 °C": {"log10_of_the_rate_per_s": {"ωB97M-V": -12.7, "PBE0-D3(BJ)": -11.4, "r²SCAN-D4": -10.1, "ωB97M(2)": -12.7, "CCSD(T)": -11.5}, "spread_across_methods_in_powers_of_ten": 2.6, "in_ωB97M-V": {"set_by": "the saddle", "ΔH_kJ_per_mol": 290, "log10_of_the_prefactor_of_exp(−ΔH/RT)_per_s": 13.7}}, "400 °C": {"log10_of_the_rate_per_s": {"ωB97M-V": -8.7, "PBE0-D3(BJ)": -7.6, "r²SCAN-D4": -6.5, "ωB97M(2)": -8.7, "CCSD(T)": -7.7}, "spread_across_methods_in_powers_of_ten": 2.2, "in_ωB97M-V": {"set_by": "the saddle", "ΔH_kJ_per_mol": 291, "log10_of_the_prefactor_of_exp(−ΔH/RT)_per_s": 13.9}}}, "species": [{"species": "BiH2(vinyl)", "name": "dihydrido(vinyl)bismuth", "formula": "C2H5Bi", "spin": "singlet", "starts_relaxed": {"by the learned potential": 32, "by DFT, until clearly higher": 4}, "in_PBE0-D3(BJ)": {"bonds_to_the_centre": [{"ligand": "H", "count": 2, "distances_Å": {"Bi–H": 1.79}, "bond_order": 0.97, "relaxed_force_constant_N_per_m": 194, "ligand's_intrinsic_charge_e": -0.11}, {"ligand": "vinyl", "count": 1, "distances_Å": {"Bi–C": 2.228}, "bond_order": 0.94, "relaxed_force_constant_N_per_m": 197, "ligand's_intrinsic_charge_e": -0.23}], "angles_degrees": {"C–Bi–H": [93], "H–Bi–H": [90]}, "centre's_charge_e": {"intrinsic": 0.44, "Bader": 0.91}, "dipole_moment_D": 0.86, "highest_filled_level_eV": -7.34, "orbital_gap_eV": 6.83, "zero_point_energy_kJ_per_mol": 141.6, "entropy_at_298_K_J_per_mol_K": 315, "strongest_harmonic_infrared_bands_[cm⁻¹,km/mol]": [[596, 55], [772, 24], [981, 32], [1249, 38], [1814, 485]], "atoms_Å": "Bi 0.000 0.000 0.000; H -0.554 -1.127 1.275; H -0.133 1.358 1.159; C 3.041 -0.530 -0.495; C 2.152 -0.339 0.468; H 2.769 -0.534 -1.547; H 4.093 -0.695 -0.277; H 2.462 -0.342 1.508"}}, {"species": "BiH3", "name": "bismuth trihydride", "formula": "H3Bi", "spin": "singlet", "starts_relaxed": {"by the learned potential": 16, "by DFT, until clearly higher": 3}, "in_PBE0-D3(BJ)": {"bonds_to_the_centre": [{"ligand": "H", "count": 3, "distances_Å": {"Bi–H": 1.785}, "bond_order": 0.99, "relaxed_force_constant_N_per_m": 199, "ligand's_intrinsic_charge_e": -0.1}], "angles_degrees": {"H–Bi–H": [90]}, "centre's_charge_e": {"intrinsic": 0.28, "Bader": 0.84}, "dipole_moment_D": 1.04, "highest_filled_level_eV": -7.7, "orbital_gap_eV": 7.14, "zero_point_energy_kJ_per_mol": 46.7, "entropy_at_298_K_J_per_mol_K": 241, "strongest_harmonic_infrared_bands_[cm⁻¹,km/mol]": [[755, 44], [775, 25], [1829, 207], [1839, 478]], "atoms_Å": "Bi 0.000 0.000 0.000; H 1.540 -0.833 -0.344; H 0.886 1.495 0.410; H 0.079 -0.530 1.702"}}, {"species": "C2H2", "name": "acetylene", "formula": "C2H2", "smiles": "C#C", "spin": "singlet"}], "run_times": ["search over shapes, conformers and spins, with the learned potential OrbMol-v2, 3 runs (4 to 8 atoms): 14 to 31 s each on 4 vCPUs (AMD EPYC).", "PBE0-D3(BJ) relaxations and vibrations, in the DFT code, 3 runs (4 to 8 atoms): 8 to 300 s each on 4 vCPUs (AMD EPYC).", "single points in four functionals, with PBE0's charges and bond orders, in the DFT code, 5 runs (4 to 8 atoms): 17 to 81 s each on 4 vCPUs (AMD EPYC).", "PBE0 single points without and with spin–orbit coupling, in the DFT code, 5 runs (4 to 8 atoms): 3 to 7 s each on 4 vCPUs (AMD EPYC).", "CCSD(T) in a triple-zeta basis, and MP2 in a quadruple-zeta one, in the DFT code, 4 runs (4 to 8 atoms): 10 to 32 s each on 8 vCPUs (AMD EPYC, Intel Xeon).", "CCSD(T) in a triple-zeta basis, and MP2 in a quadruple-zeta one, in the DFT code (4 atoms): 8 s on 4 vCPUs (AMD EPYC).", "search for the saddle point, with the learned potential OrbMol-v2, 2 runs (8 atoms): 164 to 205 s each on 4 vCPUs (AMD EPYC).", "PBE0-D3(BJ) saddle search and vibrations, in the DFT code (8 atoms): 566 s on 4 vCPUs (AMD EPYC).", "ωB97M-V saddle search, relaxations and vibrations, in the DFT code (8 atoms): 565 s on 8 vCPUs (AMD EPYC)."]}